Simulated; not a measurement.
{"step": "Al(CH3)3* + MoO2Br2* → Al(CH3)3Br* + MoO2Br*", "face": "Mo(111)", "about": "Part of a network of reactions for the thermal atomic layer deposition of Mo on itself. The slab was cut from the crystal at rev-vdW-DF2's lattice (a = 3.149 Å), and is 9.7 Å thick, with its lowest 50% of atoms held. In rev-vdW-DF2 its surface energy is 8% above that of the lowest face that was tried, (110). In rev-vdW-DF2's tests of this slab with Cl, CO and an adatom, a finer k-mesh than the energies' moved an energy of adsorption by up to 0.03 eV (1.5%), a wider cell (where the site was the same) by 0.010 eV (0.6%), and more held layers by 0.06 eV (3.7%), where the percentages are of those energies' mean size.", "method": "Plane-wave PAW DFT in our DFT code. rev-vdW-DF2 made the structures and vibrations, from starts that learned potentials proposed, and r²SCAN+rVV10, optB88-vdW and RPBE are single points on those structures. optB88-vdW is close kin to rev-vdW-DF2, so their agreement shows little, and RPBE has no dispersion, so it binds large fragments too weakly. A star marks what is adsorbed. Each fragment is alone in its cell on a clean face, where a film that grows is crowded and rough. Energies are electronic, with no zero-point energy unless they say so. The slab is Mo84, with its lowest 42 atoms held, in a cell of 1.20 nm² by 25 Å, with a dipole correction. Its k-mesh is 2×2 shifted for structures and 3×3 shifted for energies, which are extrapolated from a Gaussian smearing of 0.2 eV. Each energy had a search for lower electronic states. rev-vdW-DF2's also tested for a magnet, and the other methods have spin only where it found one. Wavenumbers are with the slab held still, so by the reduced mass the stretch of a bond to one of its atoms is too low, by up to about half where that atom is much the lighter. Reactants and products are each at their lowest found, and apart, from runs that aren't among those timed here. For a metal complex that any cycle doses, a whole silane, H2, O2, O3 and N2O, that is only among the forms in which it lands from the gas. Atoms count as bonded within 1.22 times the sum of their covalent radii plus 0.1 Å, and hollows of different stacking aren't told apart.", "search": "The learned potential PET-MAD began 36 scans and 80 guesses with the bonds half made, and refined the lowest. Another learned potential climbed from 32 copies of the lowest tops. DFT tried 2 of the lowest paths, and a lower one may exist. Moves between sites and conformers are taken to be faster than the step. One calculator jumped between all these structures, which is the likely cause of any warning on its trajectory's energy.", "known_errors": ["Against 15 barriers of small molecules on Ru, Rh, Ir and NiAl, derived from measurements (three are those of functionals that match molecular beams, one of them RPBE), the mean absolute error was 0.41 eV (46% of the mean size) in rev-vdW-DF2, 0.50 (55%) in r²SCAN+rVV10, 0.35 (39%) in optB88-vdW and 0.16 (18%) in RPBE. On average rev-vdW-DF2 put the 7 from the gas 0.56 eV (77%) too low, the 5 splittings on the surface 0.29 eV (31%) too low and the 3 recombinations 0.28 eV (22%) too high. In rev-vdW-DF2, 29 differences between them of over 0.2 eV (0.87 on average) were 58% off, and 86% had the right sign. So rev-vdW-DF2 missed our pass mark (0.2 eV and 25%, with differences under 50% off and 85% right in sign). RPBE met it. Trends between faces are barely tested. No measured case had a halogen, a precursor or a large ligand, or was on Mo or a silicide.", "In all 26 whole reactions that were checked against tabulated enthalpies (of metal halides, carbonyls and RuO₄), all four methods put the way from the gaseous precursor to the film too far uphill, by a mean 1.6 to 1.9 eV a molecule (47% to 57% of the mean size). Their spread doesn't show this error, and how it's shared among the steps is unknown.", "A random 162 steps were searched again on PET-MAD alone, about three times as hard and from another seed. In rev-vdW-DF2 its top was over 0.1 eV lower (about 14% of a typical barrier) in 24, and that much higher in 11. Only 10 of the lower ones were converged saddles that lead to the products, and those were at most 0.5 eV lower.", "As a test of the program alone, VASP made r²SCAN+rVV10 single points on the same structures for 1099 steps of smaller fragments without spin. Its barriers differed from our DFT code's by a mean 0.004 eV (0.6% of their mean size), and by at most 0.03."], "outcome": "On the lowest proposed path DFT couldn't converge this step's saddle, so the barrier is only an estimate, which may be too high or too low. The top is no stationary point: DFT relaxed it with its reacting coordinates held where PET-MAD's path was highest, and with springs on any other bond within the adsorbate that was about to part. Its distances from the slab were held too, as a first relaxation slid away from that point or was otherwise unsound. ", "reaction_energy_eV": {"rev-vdW-DF2": 1.47, "r²SCAN+rVV10": 1.66, "optB88-vdW": 1.19, "RPBE": 1.03, "range": "0.63 eV, 47% of their mean size (0.47 eV without RPBE)", "signs": "agree"}, "in_rev-vdW-DF2": {"apart": {"Al(CH3)3*": "Al to 7 Mo; C to 1 Mo (×3)", "MoO2Br2*": "Mo to 7 Mo; Br to 2 Mo (×2); O to 1 Mo; O to 2 Mo", "Al(CH3)3Br*": "Br to 1 Mo; C to 1 Mo (×2); H to 1 Mo (×2)", "MoO2Br*": "Mo to 7 Mo; Br to 1 Mo; O to 2 Mo (×2)"}, "at_the_top": {"bonds_to_the_slab_Å": {"Al1–Mo(s)": [2.69, 2.84, 2.85, 2.95, 3.06, 3.28], "C2–Mo(s)": [2.41], "C6–Mo(s)": [2.19], "C10–Mo(s)": [2.33, 2.41], "H13–Mo(s)": [2.16], "Mo14–Mo(s)": [2.73, 2.77, 2.89, 2.89, 3.05, 3.15, 3.2], "Br15–Mo(s)": [2.71], "Br16–Mo(s)": [2.59, 2.85, 2.88], "O17–Mo(s)": [2.0, 2.13]}, "own_bonds_Å": {"Al1–C2": 2.23, "Al1–C6": 2.29, "Al1–C10": 2.44, "C10–H13": 1.15, "Al1–Br15": 2.37, "Mo14–Br16": 3.05, "Mo14–O17": 2.0, "Mo14–O18": 1.72}, "bader_charge_e": -1.96, "bader_charges_e": {"Al1": 1.81, "C2": -0.67, "C6": -0.67, "C10": -0.56, "Mo14": 1.12, "Br15": -0.66, "Br16": -0.53, "O17": -1.08, "O18": -0.83}, "work_function_eV": {"clean": 4.27, "with_it": 4.42}, "d_band_centre_of_the_bonded_atoms_when_clean_eV": -0.16, "largest_move_of_a_slab_atom_Å": 0.19, "wavenumbers_cm-1": "31i 47 55 60 75 98 103 111 121 141 149 160 172 178 191 213 225 259 302 306 309 343 352 370 379 393 438 444 507 535 579 601 637 647 651 890 1149 1171 1199 1323 1338 1361 1374 1388 1401 2430 2720 2769 2847 2892 2968 2981 3002 3049"}}, "notes": ["Past the top further bonds part, to give Al(CH3)2Br* + MoO2* + CH3* + Br*, so the path doesn't end at the equation's products, and any backward rate follows only from detailed balance."], "run_times": ["a search for a fragment's poses with the learned potential PET-MAD (97 atoms): 978 s on 16 vCPUs (AMD EPYC).", "a search for a step's saddles with the learned potential PET-MAD (102 atoms): 3,672 s on 16 vCPUs (Intel Xeon).", "rev-vdW-DF2 search for a saddle and its ends in our DFT code, with the learned potential PET-MAD choosing the steps (102 atoms): 4,908 s on 16 vCPUs (AMD EPYC).", "rev-vdW-DF2 relaxation of a slab in our DFT code (84 atoms): 71 s on 16 vCPUs (Intel Xeon).", "rev-vdW-DF2 single point on a slab in our DFT code, with a search for lower electronic states, 3 runs (84 to 102 atoms): 55 to 929 s each on 16 vCPUs (AMD EPYC, Intel Xeon).", "r²SCAN+rVV10 single point on a slab in our DFT code, with a search for lower electronic states, 2 runs (84 to 102 atoms): 183 to 402 s each on 16 vCPUs (AMD EPYC, Intel Xeon).", "optB88-vdW single point on a slab in our DFT code, with a search for lower electronic states, 2 runs (84 to 102 atoms): 81 to 94 s each on 16 vCPUs (AMD EPYC, Intel Xeon).", "RPBE single point on a slab in our DFT code, with a search for lower electronic states, 2 runs (84 to 102 atoms): 94 to 168 s each on 16 vCPUs (Intel Xeon).", "searches for saddles and their ends with a learned potential, and not DFT (102 atoms): 58 s on one shared H100.", "rev-vdW-DF2 relaxation of a held top in our DFT code, with the learned potential PET-MAD choosing the steps (102 atoms): 232 s on 16 vCPUs (AMD EPYC).", "rev-vdW-DF2 force constants of an adsorbate by finite differences in our DFT code, 3 runs (102 atoms): 831 to 3,506 s each on 16 vCPUs (AMD EPYC, Intel Xeon)."]}